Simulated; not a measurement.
{"formula": "CoPt3O6", "space_group": "Cmmm", "property": "surface energy and band edges", "of": {"face": "(1 1 0)", "termination": "half a plane of CoPt, with 2 O at 0.89 Å beneath it as cut"}, "method": {"name": "r²SCAN+U (U = 2.3 eV on Co) on a slab", "program": "dft"}, "notes": ["The cut leaves half of one plane on each side, and a face that ends in a whole plane can have very different values.", "The cut breaks 20.6 Co–O (2.17 to 2.39 Å) and 15.5 Pt–O (2.02 to 2.04 Å) bonds per nm², for the two new faces together.", "In the slab, the orbitals that have a U started from the crystal's own filling. The free atoms were slightly shaken. The outer ions' other fillings weren't searched, and one may lie lower.", "The slab is bare and stoichiometric. A learned potential (PET-OMat) chose its cut and starting positions, from which r²SCAN+U relaxed it.", "The values leave out spin–orbit coupling.", "The remaining notes are on the crystal's structure and ground state.", "In our tests on oxides, the gap in r²SCAN with a U missed measured ones by 0.5 eV on average, and was about as often too wide as too narrow.", "r²SCAN+U can choose the wrong magnetic order, or give one to a crystal that really has none."], "caution": "Some of these results are doubtful; see the notes after them.", "structure": {"cell": {"a": 7.067, "b": 9.928, "c": 3.187}, "sites": [["Co", "2a", 0, 0, 0], ["Pt", "2b", 0.5, 0, 0], ["Pt", "4f", 0.25, 0.25, 0.5], ["O", "4j", 0, 0.1482, 0.5], ["O", "8p", 0.2133, 0.3725, 0]], "relaxed_in": "r²SCAN+U (U = 2.3 eV on Co)", "starting_structure": "a calculated one from the Materials Project", "slab": {"atoms": 40, "thickness_A": 11.5, "surface_cell": {"a": 6.37, "b": 6.88, "gamma": 117.6}}}, "values": {"surface_energy_J_per_m2": null, "ionisation_energy_eV": null, "electron_affinity_eV": null}, "ground_state": {"method": "r²SCAN+U", "program": "dft", "energy_above_hull_meV_per_atom": 0, "magnetic_order": "antiferromagnetic"}, "notes_on_the_results": {"notes": ["The slab, or the cell that it's set against, may not have kept the crystal's state of spins and orbitals, since the slab has under a quarter of that cell's gap. So its figures are unreliable, and none is given as a value."], "on_the_method": {"known_error": "None applies, since it gives no value."}}, "run_times": {"this_property": ["The learned potential PET-OMat, first guess at the structure, which DFT may not use (20 atoms): 12 s on 4 vCPUs (AMD EPYC).", "The learned potential PET-OMat, screening and relaxations of candidate slabs, 4 runs: from 67 s (at most 96 atoms, 1 face) to 3.5 min (at most 96 atoms, 9 faces) on 16 vCPUs (Intel Xeon), summing to 9.3 min.", "r²SCAN+U relaxation in a fixed cell, 9 runs (spin-polarised): from 48 s (20 atoms, 150 k-points, 5 steps) to 25 min (80 atoms, 24 k-points, cell with vacuum, 9 steps) on 16 vCPUs, summing to 67 min.", "r²SCAN+U single point, 15 runs (spin-polarised): from 15 s (20 atoms, 175 k-points) to 32 min (120 atoms, 48 k-points, cell with vacuum) on 16 vCPUs, summing to 1.7 h.", "r²SCAN+U single point with band energies (60 atoms, 25 k-points, bands at 20 k-points, spin-polarised, cell with vacuum): 8.6 min on 16 vCPUs (Intel Xeon).", "r²SCAN+U single point with band energies, 2 runs (20 atoms, bands at 1 k-point, spin-polarised): 27 s (45 k-points) and 67 s (75 k-points) on 4 vCPUs (Intel Xeon).", "HSE06 single point with band energies (20 atoms, 45 k-points, bands at 4 k-points, spin-polarised): 38 s on 16 vCPUs (AMD EPYC).", "HSE06 single point (40 atoms, 9 k-points, spin-polarised, cell with vacuum): 1.9 h on 16 vCPUs (Intel Xeon).", "Together these used 80 vCPU-hours.", "These runs were for 5 cuts of its faces together."]}}